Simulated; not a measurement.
{"formula": "MgAg6In5", "space_group": "C2/m", "property": "relaxed structure and formation energy", "method": {"name": "r²SCAN", "program": "dft", "known_error": "On alloys and other crystals with few anions or none in our tests, it missed measured formation enthalpies by 0.05 eV per atom and volumes by 1.5% on average. Its competing phases and elements may have used any of our builds. Put on one zero, their energies agreed within 0.13 meV per atom in nine of ten, but about one magnetic run in fifty ended in another state."}, "notes": ["A learned potential took the relaxation's first steps, and DFT finished it. No distortion of lower symmetry was looked for, except any that an order of spins or orbitals brings, so the crystal may be unstable against one.", "The hull is built from a list of measured and predicted phases of these elements, in the same method. Most of those were relaxed by a learned potential and then loosely by DFT, which in a few left the potential's cell as it was.", "In our tests the cohesive energies of 22 transition metals missed by 0.4 eV per atom on average, and a compound carries its elements' errors in proportion.", "The states at the Fermi level are averaged over about 0.1 eV.", "A label such as Ag1 counts that element's sites, in the structure's order.", "The formation energy is relative to hcp Mg, fcc Ag and tetragonal In.", "Our list of phases has no other structure of this formula, so none was compared."], "values": {"formation_energy_eV_per_atom": -0.014, "energy_above_hull_meV_per_atom": 80, "cohesive_energy_eV_per_atom": 2.59, "band_gap_eV": 0.0, "states_at_fermi_level_per_eV_per_atom": 0.35, "unenhanced_sommerfeld_coefficient_mJ_per_K2_per_mol_of_atoms": 0.82, "density_g_per_cm3": 8.54, "volume_Å3_per_atom": 20.18, "magnetic_order": "none", "dimensions_of_bonding": 3, "is_polar": false, "nearest_neighbours_Å": {"Mg–Ag": 2.9, "Ag–In": 2.92}, "neighbours": {"Mg": "6 Ag (4 at 2.90 and 2 at 2.97 Å) and 6 In (2 at 3.05 and 4 at 3.18 Å) [cuboctahedron]", "Ag1": "5 In (4 at 2.95 and 1 at 3.08 Å), 1 Mg at 2.97 Å and 6 Ag (4 at 3.11 and 2 at 3.24 Å) [cuboctahedron]", "Ag2": "1 Mg at 2.90 Å, 5 In at 2.92 to 3.04 Å and 6 Ag at 3.03 to 3.24 Å [cuboctahedron]", "In1": "6 Ag (4 at 2.96 and 2 at 3.08 Å) and 6 In (2 at 3.09 and 4 at 3.20 Å) [cuboctahedron]", "In2": "6 Ag (2 at 2.92, 2 at 2.95 and 2 at 3.04 Å), 1 Mg at 3.05 Å and 5 In (1 at 3.14, 2 at 3.18 and 2 at 3.20 Å) [cuboctahedron]", "In3": "6 Ag (2 at 2.95, 2 at 2.99 and 2 at 3.00 Å), 4 In (1 at 3.05, 1 at 3.09 and 2 at 3.18 Å) and 2 Mg at 3.18 Å [cuboctahedron]"}, "lowest_mixture_of_other_formulas": [{"formula": "AgIn2", "space_group": "Fm-3m", "share_of_atoms": 0.4, "formation_energy_eV_per_atom": -0.066, "structure_is_by_analogy": true}, {"formula": "MgAg2In", "space_group": "Fm-3m", "share_of_atoms": 0.333, "formation_energy_eV_per_atom": -0.159, "structure_is_from": "the Materials Project"}, {"formula": "Ag3In", "space_group": "Pmmn", "share_of_atoms": 0.267, "formation_energy_eV_per_atom": -0.054, "structure_is_by_analogy": true}], "energy_above_that_mixture_meV_per_atom": 80}, "structure": {"cell": {"a": 9.602, "b": 9.236, "c": 5.585, "beta": 102.14}, "sites": [["Mg", "2a", 0, 0, 0], ["Ag", "4i", 0.2483, 0, 0.7614], ["Ag", "8j", 0.2468, 0.1638, 0.2476], ["In", "2d", 0, 0.5, 0.5], ["In", "4g", 0, 0.3301, 0], ["In", "4h", 0, 0.1652, 0.5]], "relaxed_in": "r²SCAN", "before_relaxation": {"source": "a calculated one from the Alexandria database", "space_group": "C2/m", "cell": {"a": 9.634, "b": 9.205, "c": 5.798, "beta": 102.64}, "sites": [["Mg", "2a", 0, 0, 0], ["Ag", "4i", 0.2465, 0, 0.7686], ["Ag", "8j", 0.2457, 0.1639, 0.2494], ["In", "2d", 0, 0.5, 0.5], ["In", "4g", 0, 0.3309, 0], ["In", "4h", 0, 0.1652, 0.5]]}}, "notes_on_the_results": {"notes": ["The AgIn₂ in the mixture lies 19 meV per atom below a measured form, which is in space group I4/mcm (COD 1509415).", "No lower state came from starting with parallel spins."]}, "run_times": {"relaxation_and_ground_state": ["The learned potential PET-MAD, first guess at the structure, which DFT may not use (12 atoms): 17 s on 4 vCPUs (AMD EPYC).", "r²SCAN single point, 2 runs (12 atoms): 19 s (40 k-points, spin-polarised) and 21 s (144 k-points, light settings) on 4 vCPUs (Intel Xeon).", "r²SCAN single point, 3 runs (12 atoms): from 10 s (144 k-points, spin-polarised, light settings) to 25 s (405 k-points) on 16 vCPUs (Intel Xeon), summing to 47 s.", "r²SCAN relaxation, 2 runs (12 atoms): 24 s (196 k-points, 7 steps) and 48 s (405 k-points, 8 steps) on 16 vCPUs (Intel Xeon).", "r²SCAN single point with band energies (12 atoms, 196 k-points, bands at 303 k-points): 43 s on 16 vCPUs (Intel Xeon).", "Together these used 47 vCPU-minutes."]}}